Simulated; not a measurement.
{"formula": "PtIr5S8", "space_group": "F-43m", "property": "electric field gradients and quadrupole couplings", "method": {"name": "r²SCAN", "program": "our DFT code", "known_error": "In our tests on 74 crystals, 83 quadrupole couplings of various elements lay typically 10% from the measured ones, and within 25% four times in five, though small ones can be far off."}, "notes": ["The gradients are for atoms at rest. Vzz is the tensor's principal value of largest size. A coupling is the size of eQVzz/h, for the isotope's tabulated quadrupole moment Q (Stone, IAEA, INDC(NDS)-0833, 2021). A site's number counts its element's sites in the structure's order. The gradients are calculated with harder PAW data than usual, which can change the gradients at elements other than Ir by about a tenth.", "Spin–orbit coupling is left out, which can move the gradients at and beside Pt and Ir. In our tests it moved some heavy elements' by next to nothing, and Bi's in Bi₂Se₃ by over half."], "caution": "Some of these results are doubtful; see the notes after them.", "structure": {"cell": {"a": 9.858}, "sites": [["Pt", "4a", 0, 0, 0], ["Ir", "4c", 0.25, 0.25, 0.25], ["Ir", "16e", 0.626, 0.626, 0.626], ["S", "16e", 0.3838, 0.3838, 0.3838], ["S", "16e", 0.8643, 0.8643, 0.8643]], "relaxed_in": "r²SCAN", "starting_structure": "a guess, made by putting other elements into a known structure and scaling its cell"}, "values": {"sites": {"S1": {"Vzz_1e21_V_per_m2": 3.36, "asymmetry": 0.01, "isotope": "33S", "quadrupole_coupling_size_MHz": 5.64, "highest_NQR_line_MHz": 2.82}, "S2": {"Vzz_1e21_V_per_m2": 1.13, "asymmetry": 0.03, "isotope": "33S", "quadrupole_coupling_size_MHz": 1.9, "highest_NQR_line_MHz": 0.951}}}, "ground_state": {"method": "r²SCAN", "program": "our DFT code", "energy_above_hull_meV_per_atom": 121, "magnetic_order": "none"}, "notes_on_the_results": {"notes": ["In 10²¹ V/m², Vzz comes out as +0.17 (asymmetry 0.00) at Pt. That isn't given as a value, since it's what is left of large parts that cancel, on which our codes have disagreed.", "At Ir1, a coarser mesh of k-points changes the gradient by 19%.", "By Löwdin's projections, Ir1's d orbitals hold 7.95 electrons, and dxy + dx²−y² − (dxz + dyz)/2 − dz² is −0.02, with z along the axis of Vzz; Ir2's d orbitals hold 7.86 electrons, and dxy + dx²−y² − (dxz + dyz)/2 − dz² is −0.09, with z along the axis of Vzz. These counts move charge from anions to cations, so they compare only between sites with like neighbours, and to about 0.03 electron. A positive imbalance makes Vzz more positive, but uneven p orbitals, which aren't counted, often outweigh it.", "The structure's symmetry would allow no gradient at Ir1, but the calculated crystal lies slightly off that symmetry, by too little to be shown.", "The gradient at Ir1 and Ir2 is less sure than the known error says. In our repeats of gradients over 0.3 × 10²¹ V/m² that passed our other checks, our DFT code's and VASP's sizes differed by over a quarter at 17 of 48 sites of Ni and 12 of 44 of Ir, against 4% of all others.", "At S1 and S2, a coarser mesh of k-points may change the gradient by up to a quarter, or by 0.04 × 10²¹ V/m² where it is small."]}, "run_times": {"this_property": ["Our DFT code, r²SCAN single point with electric field gradients (14 atoms, 9×9×9 k-mesh, 800 eV cutoff): 46 s on 16 vCPUs (AMD EPYC).", "Our DFT code, r²SCAN single point with electric field gradients (14 atoms, 7×7×7 k-mesh, 800 eV cutoff): 87 s on 4 vCPUs (AMD EPYC).", "Our DFT code, r²SCAN single point (14 atoms, 7×7×7 k-mesh): 42 s on 4 vCPUs (AMD EPYC).", "Together these used 21 vCPU-minutes."]}}